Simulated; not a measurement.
{"formula": "Ti3SnO8", "space_group": "Immm", "property": "surface energy and band edges", "of": {"face": "(0 0 1)", "termination": "2 O, with Ti3SnO4 at 1.26 Å beneath it as cut"}, "method": {"name": "r²SCAN on a slab, with HSE06 for the band edges that are marked so", "program": "dft", "known_error": "In our tests on ten faces, ionisation energies were on average 0.4 eV off in HSE06 and 0.8 in r²SCAN, and up to 1.1 and 1.7 too low (MgO), and seven faces' affinities 0.3 and 0.4 eV off on average, and up to 0.9 and 1.2; the surface energy is untested."}, "notes": ["The band edges are the crystal's own, and leave out the face's states in the gap.", "The cut breaks 5.1 Sn–O (2.04 Å) and 5.1 Ti–O (2.02 Å) bonds per nm², for the two new faces together.", "The slab is bare and stoichiometric. A learned potential (PET-OMat) chose its cut and starting positions, from which r²SCAN relaxed it, with its middle held. A reconstruction may have been missed.", "The values leave out spin–orbit coupling.", "The remaining notes are on the crystal's structure and ground state.", "Another structure of this formula, one from Alexandria in space group P2, lies 14 meV per atom below the crystal.", "The gap in r²SCAN is typically 20 to 30% too narrow, by our tests."], "caution": "Some of these results are doubtful; see the notes after them.", "structure": {"cell": {"a": 6.032, "b": 6.565, "c": 6.568}, "sites": [["Ti", "2a", 0, 0, 0], ["Ti", "4f", 0.2513, 0.5, 0], ["Sn", "2b", 0, 0.5, 0.5], ["O", "4i", 0, 0, 0.3072], ["O", "4j", 0.5, 0, 0.3105], ["O", "8n", 0.2384, 0.1997, 0]], "relaxed_in": "r²SCAN", "starting_structure": "an ordered model of a disordered alloy, made by putting other elements into a structure from the Materials Project or the Crystallography Open Database and relaxing it with the learned potential PET-OMat", "slab": {"atoms": 72, "thickness_A": 19.7, "surface_cell": {"a": 6.03, "b": 6.56, "gamma": 90.0}}}, "values": {"surface_energy_J_per_m2": 0.82, "ionisation_energy_eV": 7.3, "electron_affinity_eV": 5.09, "ionisation_energy_hse06_eV": 8.09, "electron_affinity_hse06_eV": 4.71, "gap_at_face_eV": 1.89, "empty_surface_states_below_conduction_bottom_eV": 0.32, "tensile_surface_stress_averaged_over_directions_N_per_m": 1.1, "outer_atoms_move_out_from_slab_middle_A": {"O": {"least": -0.04, "greatest": 0.07}}}, "ground_state": {"method": "r²SCAN", "program": "dft", "energy_above_hull_meV_per_atom": 37, "magnetic_order": "none"}, "notes_on_the_results": {"notes": ["The surface energy isn't converged with thickness: a thinner slab gives 0.71 J/m².", "The surface stress isn't converged with thickness: a thinner slab gives 1.8 N/m."]}, "run_times": {"this_property": ["The learned potential PET-OMat, first guess at the structure, which DFT may not use (12 atoms): 8 s on 4 vCPUs (AMD EPYC).", "The learned potential PET-OMat, screening and relaxations of candidate slabs, 3 runs (at most 128 atoms): from 83 s (1 face) to 7.2 min (13 faces) on 16 vCPUs (AMD EPYC), summing to 11 min.", "r²SCAN relaxation in a fixed cell, 6 runs (9 k-points, cell with vacuum): from 11 s (48 atoms, 6 steps) to 40 s (60 atoms, 9 steps) on 16 vCPUs (AMD EPYC), summing to 2.3 min.", "r²SCAN single point, 6 runs (16 k-points, cell with vacuum): from 13 s (48 atoms) to 28 s (72 atoms) on 16 vCPUs (AMD EPYC), summing to 2.1 min.", "r²SCAN single point, 7 runs: from 8 s (12 atoms, 128 k-points) to 45 s (36 atoms, 16 k-points, cell with vacuum) on 4 vCPUs (AMD EPYC), summing to 2.4 min.", "r²SCAN single point with band energies, 3 runs (16 k-points, cell with vacuum): from 41 s (72 atoms, bands at 16 k-points) to 51 s (60 atoms, bands at 24 k-points) on 16 vCPUs (AMD EPYC), summing to 2.2 min.", "r²SCAN single point with band energies (12 atoms, 4×4×4 k-mesh, bands at 1 k-point): 6 s on 4 vCPUs (AMD EPYC).", "HSE06 single point (12 atoms, 4×4×4 k-mesh): 9 s on 16 vCPUs (AMD EPYC).", "HSE06 single point, 3 runs (cell with vacuum): from 3.0 min (36 atoms, 9 k-points) to 4.0 min (48 atoms, 4 k-points) on 16 vCPUs (AMD EPYC), summing to 11 min.", "Together these used 7.7 vCPU-hours.", "These runs were for 3 cuts of its faces together."]}}